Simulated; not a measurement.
{"formula": "HfZr5Rh6", "space_group": "C2/m", "property": "optical response and colour of a metal", "method": {"name": "r²SCAN", "program": "dft", "known_error": "In our tests on 21 metals, its reflectance near 633 nm missed the measured one by 4 percentage points in the median, but by 19 to 28 in copper, TiN and AuAl₂, and in an earlier test by 38 in VN."}, "notes": ["The spectrum is that of independent particles, without local fields or spin–orbit coupling. The free electrons' damping isn't calculated, but taken as 0.1 eV. The transitions between bands are smeared by 0.1 eV, and their lifetimes, which would smooth peaks and dips, are left out.", "A reflectance is a flat surface's at normal incidence, and the colour is that of its mirror reflection in daylight. They and ε are means over polarisations. The film is free-standing and has that mean ε, and the sunlight is AM1.5G. The sphere is far smaller than the wavelength, and a value for a range is a mean over photon energy. The dip is the lowest clear local minimum from 390 to 750 nm, and its place is only rough.", "The lowest plasmon is taken as the first energy at which ε₁ rises through zero with an ε₂ under 2, or under 5 if that zero is sharp. The strongest peak of energy loss can lie far higher. Over 8 eV ε₁ often grazes zero, so the plasmon can be many eV wide, and another zero could have counted. Its energy hasn't been tested against measurement."], "values": {"unscreened_plasma_energy_of_free_electrons_eV": 3.71, "least_unscreened_plasma_energy_over_polarisations_eV": 2.51, "polarisation_of_plasmon_and_onset": "in the direction in which the crystal conducts best", "lowest_plasmon_eV": 12.29, "interband_onset_eV": null, "reflectance_percent": {"450 nm": 43, "550 nm": 50, "633 nm": 54, "650 nm": 55}, "permittivity_at_633_nm": {"ε1": 1.8, "ε2": 23}, "dip_in_reflectance": {"wavelength_nm": 450, "reflectance_percent": 43}, "interband_ε2": {"0.5 eV": 49, "0.75 eV": 41, "1 eV": 32, "1.25 eV": 28, "1.5 eV": 26, "2 eV": 22, "3 eV": 16, "5 eV": 15}, "colour_CIELAB": {"L*": 77, "a*": 0, "b*": 7, "C*": 7}, "sunlight_absorbed_by_an_opaque_piece_percent": 44, "daylight_through_a_10_nm_film_percent": 24, "width_of_hyperbolic_range_eV": 0.0, "absorption_of_a_small_sphere_in_water_um2_per_um3": {"400 to 700 nm": 13, "700 to 1350 nm": 4.5}, "mean_interband_ε2_from_800_to_2500_nm": 34}, "structure": {"cell": {"a": 15.442, "b": 4.353, "c": 6.562, "beta": 102.26}, "sites": [["Hf", "2a", 0, 0, 0], ["Zr", "2c", 0, 0, 0.5], ["Zr", "4i", 0.3239, 0, 0.4118], ["Zr", "4i", 0.325, 0, 0.9127], ["Rh", "4i", 0.1435, 0, 0.3212], ["Rh", "4i", 0.1436, 0, 0.8224], ["Rh", "4i", 0.5001, 0, 0.2469]], "relaxed_in": "r²SCAN", "starting_structure": "a guess, made by putting other elements into another crystal's structure, and relaxing or resizing it with learned potentials"}, "ground_state": {"method": "r²SCAN", "program": "dft", "energy_above_hull_meV_per_atom": 0, "magnetic_order": "none"}, "notes_on_the_results": {"notes": ["The free electrons' plasma energy is 3.71 eV (4.4 along c, 4.0 along b and 2.5 perpendicular to the bc plane). The plasmon is given for light polarised in the direction in which the crystal conducts best. That polarisation's ε₁ first rises through zero at 2.04 eV, but with an ε₂ of 14 that is too damped to count as a plasmon. The lowest zero that is sharp, or has little loss, is the plasmon at 12.29 eV.", "Up to 8 eV, the mean ε₂ of the transitions between bands has a local peak of 19 at 4.5 eV. For light polarised in the direction in which the crystal conducts best, the ε₂ of the transitions between bands is already over 1 at 0.3 eV, the lowest energy that is looked at, so no onset is given. A clear window, in which it stays under 1 just above the plasmon, is looked for only where the plasmon lies under 5 eV.", "At 633 nm, by axis, ε is −1.2 + 14i along c, 3.3 + 32i perpendicular to the bc plane and 3.4 + 22i along b. Depending on the polarisation, the reflectance runs from 50 to 60%, a contrast of 10 points.", "The absorption of a small sphere of it in water has no strong, clear peak between 0.5 and 5 eV, but rises to 36 μm² per μm³ by 5 eV. The sphere's plasmon needs ε₁ near −3.5 and a small ε₂.", "From 0.33 eV to 2.59 eV, ε₁ is negative for one polarisation and positive for another, and that is the widest of several such stretches. But to count as hyperbolic it has to be larger in size than ε₂ in both, and no such range is 0.05 eV wide. Within that stretch it comes nearest at 0.67 eV, where ε is −35 + 59i along c and 23 + 42i perpendicular to the bc plane."]}, "run_times": {"this_property": ["r²SCAN single point with independent-particle optics (12 atoms, 288 k-points, 144-point k-mesh for the optics, 219 bands, k·p interpolation between the k-points): 76 s on 16 vCPUs (AMD EPYC)."]}}